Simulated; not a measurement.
{"formula": "C2H8CdCl2N4S2", "space_group": "Pmn2_1", "property": "orbital make-up of the electronic states", "method": {"name": "r²SCAN+rVV10, with Löwdin's projections of the states", "program": "our DFT code", "known_error": "In our tests on 61 crystals, our DFT code and VASP agreed within 0.05 eV on a centre and 1 point on a share nine times in ten, but another choice of orbitals often changes a share by 10 to 60% of itself, and typically moves a centre by 0.1 eV, or by 0.3 for an early metal's d and 0.7 for a metal's p."}, "notes": ["Our DFT code projects the states on free atoms' orbitals, made orthogonal by Löwdin's method, and our own script averages over energy, so counts and shares are approximate.", "A shell's centre is the mean energy of the middle 80% of its filled states, over all its element's atoms, and its marks are the means around their 10% and 90% points. Its count includes its share of the bonds, so a formally empty shell has one too.", "In our tests against measurement (in arXiv:1505.05245 and arXiv:2007.11150), r²SCAN put the d states of Zn and Cd 1.6 to 3.2 eV too high.", "Energies are from the valence-band top, and states are counted down to −12 eV, or −17 for Cd 4d. A shell may have gaps between its marks, so its centre is a mean and needn't be a level. Weight in a distant band can pull a mark far out, and the centre too.", "The shares of the highest filled and the lowest empty state are means over any states that are degenerate with them. Those within 0.3 eV can differ, since a flatter band nearby can outweigh that state.", "The remaining notes are on the crystal's structure and ground state.", "In a crystal of molecules, the gap in r²SCAN+rVV10 was typically 35 to 45% narrower than by G₀W₀ in our tests."], "caution": "Some of these results are doubtful; see the notes after them.", "values": {"filled_shells": {"Cd 4d": {"electrons_per_atom": 10.0, "centre_eV": -7.21, "lower_mark_eV": -7.5, "upper_mark_eV": -6.8}, "C 2p": {"electrons_per_atom": 1.9, "centre_eV": -5.97, "lower_mark_eV": -9.3, "upper_mark_eV": -4.0}, "N 2p": {"electrons_per_atom": 4.1, "centre_eV": -5.74, "lower_mark_eV": -9.8, "upper_mark_eV": -1.0}, "H 1s": {"electrons_per_atom": 0.5, "centre_eV": -7.97, "lower_mark_eV": -10.5, "upper_mark_eV": -5.1}, "S 3p": {"electrons_per_atom": 4.5, "centre_eV": -1.59, "lower_mark_eV": -5.2, "upper_mark_eV": -0.2}, "Cl 3p": {"electrons_per_atom": 5.7, "centre_eV": -1.86, "lower_mark_eV": -3.2, "upper_mark_eV": -1.0}}, "shares_within_0.3_eV_of_the_valence_band_top_percent": {"S 3p": 75, "N 2p": 13, "Cl 3p": 8, "C 2p": 1, "Cd 4d": 1, "the rest": 2}, "shares_within_0.3_eV_of_the_conduction_band_bottom_percent": {"C 2p": 16, "S 3p": 12, "N 2p": 11, "H 1s": 4, "Cl 3p": 4, "the rest": 52}, "shares_of_the_highest_filled_state_percent": {"S 3p": 74, "N 2p": 12, "Cl 3p": 11, "C 2p": 1, "Cd 4d": 1, "the rest": 1}, "shares_of_the_lowest_empty_state_percent": {"S 3p": 15, "H 1s": 7, "Cl 3p": 3, "C 2p": 3, "N 2p": 2, "the rest": 70}}, "structure": {"cell": {"a": 13.219, "b": 5.758, "c": 6.183}, "sites": [["Cd", "2a", 0, 0.2391, -0.0136], ["C", "4b", 0.2382, 0.8385, 0.4241], ["N", "4b", 0.1412, 0.7806, 0.4353], ["N", "4b", 0.2374, 0.9387, 0.9324], ["H", "4b", 0.0879, 0.907, 0.4421], ["H", "4b", 0.1192, 0.6125, 0.4331], ["H", "4b", 0.1644, 0.8854, 0.922], ["H", "4b", 0.209, 0.1838, 0.4579], ["S", "4b", 0.1745, 0.3809, 0.8924], ["Cl", "2a", 0, 0.2654, 0.4057], ["Cl", "2a", 0, 0.8016, 0.9268]], "relaxed_in": "r²SCAN+rVV10", "starting_structure": "a measured one from the Crystallography Open Database"}, "ground_state": {"method": "r²SCAN+rVV10", "program": "our DFT code", "energy_above_hull_meV_per_atom": 72, "magnetic_order": "none"}, "notes_on_the_results": {"notes": ["What a shell has below the lowest energy that is counted, as in the 2s bands of N, O and F, is left out, so its count can be short. That limit may run through a band here, so the marks and centres of H 1s may depend on it.", "The rest of the states lies in shells that aren't named, such as most elements' outer s, or in no orbital, as between the atoms. At the conduction-band bottom it is so large that the named shells are a poor description. Most metals' empty p shells aren't projected on, so their neighbours' counts and shares take in part of that weight.", "The remaining notes are on the crystal's structure and ground state.", "Its volume ends 6% smaller than in the measured structure from which it began. The calculation leaves out thermal and zero-point expansion."]}, "run_times": {"this_property": ["Our DFT code, r²SCAN+rVV10 single point with density of states (38 atoms, 60 k-points, 450-point k-mesh for the density of states): 2.4 min on 16 vCPUs (Intel Xeon)."]}}